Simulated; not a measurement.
{"formula": "(NH4)2NaAlF6", "space_group": "Fm-3m", "property": "band gap", "method": {"name": "HSE06, without phonons or spin–orbit coupling, but for the values that name the coupling", "program": "dft"}, "structure": {"cell": {"a": 8.364}, "sites": [["Na", "4a", 0, 0, 0], ["Al", "4b", 0.5, 0.5, 0.5], ["N", "8c", 0.25, 0.25, 0.25], ["H", "32f", 0.3204, 0.3204, 0.3204], ["F", "24e", 0.2832, 0, 0]], "relaxed_in": "r²SCAN", "starting_structure": "a measured one from the Crystallography Open Database"}, "values": {"band_gap_eV": 9.07, "gap_type": "direct", "valence_top_at": "Γ", "conduction_bottom_at": "Γ", "least_direct_gap_eV": 9.07, "band_gap_with_spin_orbit_eV": 9.06}, "ground_state": {"method": "r²SCAN", "program": "dft", "energy_above_hull_meV_per_atom": 0, "band_gap_eV": 7.63, "magnetic_order": "none"}, "notes_on_the_results": {"notes": ["The gap with spin–orbit coupling is HSE06's, less the 0.01 eV that the coupling takes from the gap in r²SCAN on this structure."], "on_the_method": {"known_error": "In our tests on 19 halides to which it gave over 6 eV, HSE06 was 2 eV narrower than the measured gap on average."}}, "run_times": {"this_property": ["HSE06 single point (18 atoms, 4×4×4 k-mesh): 9 s on 16 vCPUs (AMD EPYC).", "r²SCAN+SOC single point with band energies (18 atoms, 4×4×4 k-mesh, with a search for the band edges over many further k-points): 4 s on 16 vCPUs (AMD EPYC).", "Together these used 3.5 vCPU-minutes.", "Of these, the runs added for a study of the band edges with spin–orbit coupling (methods run: r²SCAN+SOC) used 64 vCPU-seconds.", "A calculation may also rest on runs that weren't added for it."]}}